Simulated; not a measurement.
{"formula": "ScZr4Zn5", "space_group": "P4/mmm", "property": "orbital make-up of the electronic states", "method": {"name": "r²SCAN, with Löwdin's projections of the states", "program": "our DFT code", "known_error": "In our tests on 61 crystals, our DFT code and VASP agreed within 0.05 eV on a centre and 1 point on a share nine times in ten, but another choice of orbitals often changes a share by 10 to 60% of itself, and typically moves a centre by 0.1 eV, or by 0.3 for an early metal's d and 0.7 for a metal's p."}, "notes": ["Our DFT code projects the states on free atoms' orbitals, made orthogonal by Löwdin's method, and our own script averages over energy, so counts and shares are approximate.", "A shell's centre is the mean energy of the middle 80% of its filled states, over all its element's atoms, and its marks are the means around their 10% and 90% points. Its count includes its share of the bonds, so a formally empty shell has one too.", "In our tests against measurement (in arXiv:1505.05245 and arXiv:2007.11150), r²SCAN put the d states of Zn and Cd 1.6 to 3.2 eV too high.", "Energies are from the Fermi level, and states are counted down to −17 eV. A shell may have gaps between its marks, so its centre is a mean and needn't be a level. Weight in a distant band can pull a mark far out, and the centre too.", "Densities of states are of both spins, and are converged to about 5%, except beside narrow peaks and in dips. Those at the Fermi level are averaged over about 0.1 eV, so beside a steep edge they take in its tail.", "The rest of the states lies in shells that aren't named, such as most elements' outer s, or in no orbital, as between the atoms. Most metals' empty p shells aren't projected on, so their neighbours' counts and shares take in part of that weight.", "The d shell of Sc is wide enough to take in part of the neighbours' states, so its weight in the filled states and at the Fermi level can be too high."], "structure": {"cell": {"a": 3.315, "c": 16.698}, "sites": [["Sc", "1a", 0, 0, 0], ["Zr", "2g", 0, 0, 0.2], ["Zr", "2g", 0, 0, 0.4001], ["Zn", "1d", 0.5, 0.5, 0.5], ["Zn", "2h", 0.5, 0.5, 0.0979], ["Zn", "2h", 0.5, 0.5, 0.3003]], "relaxed_in": "r²SCAN", "starting_structure": "a calculated one from the Alexandria database"}, "values": {"filled_shells": {"Sc 3d": {"electrons_per_atom": 2.2, "centre_eV": -1.45, "lower_mark_eV": -4.7, "upper_mark_eV": -0.2}, "Zr 4d": {"electrons_per_atom": 3.5, "centre_eV": -1.64, "lower_mark_eV": -4.9, "upper_mark_eV": -0.3}, "Zn 3d": {"electrons_per_atom": 9.9, "centre_eV": -7.2, "lower_mark_eV": -7.4, "upper_mark_eV": -7.0}}, "states_at_the_fermi_level_per_eV_per_atom": 0.53, "mean_states_per_eV_per_atom_in_ranges_from_the_fermi_level": {"−1.5 to 0 eV": 0.79, "−0.3 to 0 eV": 0.76, "0 to 0.3 eV": 0.31, "0 to 1.5 eV": 0.64}, "shares_at_the_fermi_level_percent": {"Zr 4d": 62, "Sc 3d": 19, "Zn 3d": 1, "the rest": 18}, "states_at_the_fermi_level_per_eV_per_atom_of_its_element": {"Sc 3d": 1.03, "Zr 4d": 0.81, "Zn 3d": 0.011}}, "ground_state": {"method": "r²SCAN", "program": "our DFT code", "energy_above_hull_meV_per_atom": 5, "magnetic_order": "none"}, "notes_on_the_results": {"notes": ["Within 1.5 eV of the Fermi level the density of states, per eV and atom and averaged over about 0.1 eV, is highest (1.09) at −0.45 eV. It stays above half of that from −2.12 to −0.03 eV, which reaches beyond those 1.5 eV. Within 1.5 eV of the Fermi level it is lowest (0.22) at +0.25 eV."]}, "run_times": {"this_property": ["Our DFT code, r²SCAN single point with density of states (10 atoms, 363 k-points, 1,600-point k-mesh for the density of states): 21 s on 16 vCPUs (AMD EPYC)."]}}